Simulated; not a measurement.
{"formula": "CuV2O6", "space_group": "C2/m", "property": "Bader charges", "method": {"name": "r²SCAN, with Bader's analysis of the density", "program": "our DFT code", "known_error": "In our tests on over 100 crystals, our DFT code's and VASP's mean charges of an element differed by 0.01 e in the median, and by about 0.3 e at most, in perchlorates, where our DFT code's match a calculation with all the electrons."}, "notes": ["Sites are numbered by element in the order of the structure's list, and are given only where an element's atoms differ by 0.05 e or more.", "A Bader charge is not an oxidation state: in a salt it's usually smaller, and in an alloy it also counts how the atoms share the space.", "Our own script averages the atoms' charges, and gives any maximum of the density on a bond between two like atoms of a non-metal or metalloid to those atoms.", "The remaining notes are on the crystal's structure and ground state.", "r²SCAN can choose the wrong magnetic order, or give one to a crystal that really has none."], "caution": "The crystal's structure or ground state is in some doubt; see the notes after the results.", "structure": {"cell": {"a": 9.199, "b": 3.502, "c": 6.507, "beta": 109.02}, "sites": [["Cu", "2a", 0, 0, 0], ["V", "4i", 0.1986, 0, 0.6646], ["O", "4i", 0.0372, 0, 0.7337], ["O", "4i", 0.3033, 0, 0.4278], ["O", "4i", 0.3464, 0, 0.892]], "relaxed_in": "r²SCAN", "starting_structure": "a calculated one from the Open Quantum Materials Database"}, "values": {"mean_charges_e": {"Cu": 1.35, "V": 2.31, "O": -0.99}, "charges_of_unlike_sites_e": {"O1": -0.96, "O2": -1.11, "O3": -0.92}, "mean_basin_volumes_Å3": {"Cu": 9.1, "V": 6.8, "O": 12.7}}, "ground_state": {"method": "r²SCAN", "program": "our DFT code", "energy_above_hull_meV_per_atom": 8, "magnetic_order": "antiferromagnetic"}, "notes_on_the_results": {"notes": ["The remaining notes are on the crystal's structure and ground state.", "The crystal lies 8 meV per atom above another structure of this formula, one from the Materials Project in space group P-1.", "Without a U, the gap in r²SCAN of a compound with moments on an open d shell can be several times too narrow."]}, "run_times": {"this_property": ["Our DFT code, r²SCAN single point with Bader charges (18 atoms, 225 k-points, spin-polarised): 31 s on 16 vCPUs (AMD EPYC)."]}}